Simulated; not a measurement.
{"formula": "Y3C", "space_group": "R-3m", "property": "Bader charges", "method": {"name": "r²SCAN, with Bader's analysis of the density", "program": "our DFT code", "known_error": "In our tests on over 100 crystals, our DFT code's and VASP's mean charges of an element differed by 0.01 e in the median, and by about 0.3 e at most, in perchlorates, where our DFT code's match a calculation with all the electrons."}, "notes": ["Sites are numbered by element in the order of the structure's list, and are given only where an element's atoms differ by 0.05 e or more.", "A Bader charge is not an oxidation state: in a salt it's usually smaller, and in an alloy it also counts how the atoms share the space.", "Our own script averages the atoms' charges, and gives any maximum of the density on a bond between two like atoms of a non-metal or metalloid to those atoms.", "The remaining notes are on the crystal's structure and ground state.", "r²SCAN can give a metal moments that are too large, or that the real one lacks, and can choose the wrong order."], "caution": "Some of these results are doubtful; see the notes after them.", "structure": {"cell": {"a": 3.604, "c": 27.801}, "sites": [["Y", "3a", 0, 0, 0], ["Y", "6c", 0, 0, 0.2153], ["C", "3b", 0, 0, 0.5]], "relaxed_in": "r²SCAN", "starting_structure": "a calculated one from the Alexandria database"}, "values": {"mean_charges_e": null}, "ground_state": {"method": "r²SCAN", "program": "our DFT code", "energy_above_hull_meV_per_atom": 56, "magnetic_order": "ferromagnetic", "kind_of_order_is_decided_in_this_method": false}, "notes_on_the_results": {"notes": ["A run for this analysis departs from the ground state's: the energy differs by over 25 meV per atom and a moment differs by 0.21 μB. So one of the two isn't converged, or they are in different states. For that reason its figures, which follow, don't count as the crystal's values.", "Bader charges, in e, as each element's mean: Y +0.79 and C −2.36.", "Where an element's atoms differ, their charges by site are: Y1 −0.70 and Y2 +1.53.", "The atoms' regions have mean volumes, in Å³, of: Y 27.8 and C 20.7.", "The remaining notes are on the crystal's structure and ground state.", "Another structure of this formula, one from Alexandria in space group Immm, lies 7 meV per atom below the crystal.", "A distortion to a lower symmetry shifts atoms by up to 0.03 Å, which is averaged out in the structure that is given."]}, "run_times": {"this_property": ["Our DFT code, r²SCAN single point with Bader charges (16 atoms, 256 k-points, spin-polarised): 1.9 min on 16 vCPUs (AMD EPYC)."]}}